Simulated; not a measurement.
{"material": "amorphous Ge₀.₆Al₀.₄O₁.₈ on GaN", "family": "amorphous insulators on GaN and silicon carbide", "design": {"channel": "GaN", "host": "Ge", "guest": "Al", "share": 0.4, "nitrogen": 0}, "what": "one periodic stack of amorphous Ge₀.₆Al₀.₄O₁.₈ and GaN(0001), with two interfaces", "formula": "Al18Ga120Ge27H18N120O90", "method": "Quenched from the melt with the learned potential PET-MAD, and partly relaxed in r²SCAN with the channel's inner planes held. The barriers use this stack's line-up, HSE06 edges for the channel, and dielectric-dependent PBE0 edges for the vibrating glass. The channel is two mirrored halves, whose backs are capped with hydrogen and face each other across a gap.", "check_against_measurements": {"summary": "Barriers for holes were compared with 18 photoemission values from three groups, mostly of simple oxides on GaN. A change of insulator within one group's values was 0.63 eV off, against 1.03 eV for predicting no change, but among the metal oxides alone it was hardly better than predicting no change. Barriers for electrons failed the same check (1.6 eV off, no better than no change), and oxynitrides, the interface's own dipole and the other properties are unchecked.", "properties": {"barrier for holes": {"bar": "missed, with an error in a change of 0.63 eV, where 0.5 was allowed and predicting no change gives 1.03", "least_change_taken_as_resolved": "0.65 eV"}}, "failed": {"barrier for electrons": "an error in a change of 1.63 eV, against a bar of 0.50 and 1.60 for predicting no change"}}, "known_limit": "Against 12 measured cases on GaN and SiC, ten of this method's conduction edges were within about 0.8 eV, as often high as low. MgO's was about 3 eV too low, and that of an oxide of Al and Ti 1.5 eV too high. So a change in the barrier for electrons between insulators was no better than predicting none.", "caveats": ["By our own rule, a cell is partly crystallised if its cations' strongest Bragg peak is over half a perfect crystal's. Glassy ones have 0.15 to 0.4 of it, and some lie between.", "The hybrid's gaps of these glasses can miss those of real films by about 2 eV either way. Silica's is 9.9 eV against a measured 8.9 (Afanas'ev and Stesmans, 2000), and MgO's barriers on GaN are 2.3 eV for holes and 0.1 for electrons, against a measured 1.2 and 2.8 (Supardan and colleagues, 2019)."], "quench_ps": 14.1, "partly_crystallised": false, "strongest_bragg_peak_of_the_cations": 0.198, "barriers_ev": {"electrons": 1.855, "holes": 1.652}, "r2scan_gap_at_one_k_point_ev": 2.054, "largest_force_left_ev_angstrom": 0.041, "structure_from_learned_potential": {"lattice_angstrom": [[9.567, 5.524, 0.0], [-9.567, 5.524, 0.0], [0.0, 0.0, 48.139]], "sites_fractional": [["Ga", 0.0158, 0.5128, 0.5828], ["Ga", 0.1698, 0.8393, 0.5817], ["Ga", 0.999, 0.0042, 0.581], ["Ga", 0.1666, 0.3378, 0.5842], ["Ga", 0.3349, 0.6806, 0.5858], ["Ga", 0.325, 0.1664, 0.5818], ["Ga", 0.4982, 0.5043, 0.5816], ["Ga", 0.6692, 0.8384, 0.5821], ["Ga", 0.5027, 0.0096, 0.5828], ["Ga", 0.6668, 0.3409, 0.5824], ["Ga", 0.832, 0.6718, 0.5835], ["Ga", 0.8319, 0.1687, 0.5818], ["N", 0.1737, 0.679, 0.5679], ["N", 0.3341, 0.0052, 0.5685], ["N", 0.1642, 0.1728, 0.569], ["N", 0.3316, 0.5092, 0.5712], ["N", 0.5056, 0.8441, 0.5692], ["N", 0.4963, 0.334, 0.5693], ["N", 0.6674, 0.6691, 0.5686], ["N", 0.8344, 0.004, 0.5683], ["N", 0.6677, 0.176, 0.5694], ["N", 0.8399, 0.5063, 0.5719], ["N", 0.9996, 0.834, 0.5695], ["N", 0.9995, 0.3378, 0.5702], ["Ga", 0.1686, 0.6687, 0.5284], ["Ga", 0.3337, 0.0003, 0.5286], ["Ga", 0.1666, 0.1679, 0.5287], ["Ga", 0.3327, 0.502, 0.5299], ["Ga", 0.5003, 0.8344, 0.5292], ["Ga", 0.4993, 0.333, 0.5288], ["Ga", 0.667, 0.6672, 0.5286], ["Ga", 0.833, 0.9999, 0.5284], ["Ga", 0.6662, 0.1673, 0.5289], ["Ga", 0.8348, 0.5012, 0.5297], ["Ga", 0.0, 0.8328, 0.5289], ["Ga", 0.0001, 0.3338, 0.5293], ["N", 0.0, 0.5, 0.5156], ["N", 0.1667, 0.8333, 0.5156], ["N", 0.0, 0.0, 0.5156], ["N", 0.1667, 0.3333, 0.5156], ["N", 0.3333, 0.6667, 0.5156], ["N", 0.3333, 0.1667, 0.5156], ["N", 0.5, 0.5, 0.5156], ["N", 0.6667, 0.8333, 0.5156], ["N", 0.5, 0.0, 0.5156], ["N", 0.6667, 0.3333, 0.5156], ["N", 0.8333, 0.6667, 0.5156], ["N", 0.8333, 0.1667, 0.5156], ["Ga", 0.0, 0.5, 0.4749], ["Ga", 0.1667, 0.8333, 0.4749], ["Ga", 0.0, 0.0, 0.4749], ["Ga", 0.1667, 0.3333, 0.4749], ["Ga", 0.3333, 0.6667, 0.4749], ["Ga", 0.3333, 0.1667, 0.4749], ["Ga", 0.5, 0.5, 0.4749], ["Ga", 0.6667, 0.8333, 0.4749], ["Ga", 0.5, 0.0, 0.4749], ["Ga", 0.6667, 0.3333, 0.4749], ["Ga", 0.8333, 0.6667, 0.4749], ["Ga", 0.8333, 0.1667, 0.4749], ["N", 0.1667, 0.6667, 0.4616], ["N", 0.3333, 1.0, 0.4616], ["N", 0.1667, 0.1667, 0.4616], ["N", 0.3333, 0.5, 0.4616], ["N", 0.5, 0.8333, 0.4616], ["N", 0.5, 0.3333, 0.4616], ["N", 0.6667, 0.6667, 0.4616], ["N", 0.8333, 1.0, 0.4616], ["N", 0.6667, 0.1667, 0.4616], ["N", 0.8333, 0.5, 0.4616], ["N", 0.0, 0.8333, 0.4616], ["N", 1.0, 0.3333, 0.4616], ["Ga", 0.1667, 0.6667, 0.421], ["Ga", 0.3333, 1.0, 0.421], ["Ga", 0.1667, 0.1667, 0.421], ["Ga", 0.3333, 0.5, 0.421], ["Ga", 0.5, 0.8333, 0.421], ["Ga", 0.5, 0.3333, 0.421], ["Ga", 0.6667, 0.6667, 0.421], ["Ga", 0.8333, 1.0, 0.421], ["Ga", 0.6667, 0.1667, 0.421], ["Ga", 0.8333, 0.5, 0.421], ["Ga", 0.0, 0.8333, 0.421], ["Ga", 1.0, 0.3333, 0.421], ["N", 0.0, 0.5, 0.4077], ["N", 0.1667, 0.8333, 0.4077], ["N", 0.0, 0.0, 0.4077], ["N", 0.1667, 0.3333, 0.4077], ["N", 0.3333, 0.6667, 0.4077], ["N", 0.3333, 0.1667, 0.4077], ["N", 0.5, 0.5, 0.4077], ["N", 0.6667, 0.8333, 0.4077], ["N", 0.5, 0.0, 0.4077], ["N", 0.6667, 0.3333, 0.4077], ["N", 0.8333, 0.6667, 0.4077], ["N", 0.8333, 0.1667, 0.4077], ["Ga", 0.0, 0.5, 0.367], ["Ga", 0.1667, 0.8333, 0.367], ["Ga", 0.0, 0.0, 0.367], ["Ga", 0.1667, 0.3333, 0.367], ["Ga", 0.3333, 0.6667, 0.367], ["Ga", 0.3333, 0.1667, 0.367], ["Ga", 0.5, 0.5, 0.367], ["Ga", 0.6667, 0.8333, 0.367], ["Ga", 0.5, 0.0, 0.367], ["Ga", 0.6667, 0.3333, 0.367], ["Ga", 0.8333, 0.6667, 0.367], ["Ga", 0.8333, 0.1667, 0.367], ["N", 0.1667, 0.6667, 0.3537], ["N", 0.3333, 1.0, 0.3537], ["N", 0.1667, 0.1667, 0.3537], ["N", 0.3333, 0.5, 0.3537], ["N", 0.5, 0.8333, 0.3537], ["N", 0.5, 0.3333, 0.3537], ["N", 0.6667, 0.6667, 0.3537], ["N", 0.8333, 1.0, 0.3537], ["N", 0.6667, 0.1667, 0.3537], ["N", 0.8333, 0.5, 0.3537], ["N", 0.0, 0.8333, 0.3537], ["N", 1.0, 0.3333, 0.3537], ["H", 0.3333, 1.0, 0.3326], ["H", 0.1667, 0.1667, 0.3326], ["H", 0.3333, 0.5, 0.3326], ["H", 0.5, 0.8333, 0.3326], ["H", 0.6667, 0.6667, 0.3326], ["H", 0.6667, 0.1667, 0.3326], ["H", 0.8333, 0.5, 0.3326], ["H", 0.0, 0.8333, 0.3326], ["H", 1.0, 0.3333, 0.3326], ["Ga", 0.9972, 0.5056, 0.0], ["Ga", 0.1669, 0.834, 0.9992], ["Ga", 0.008, 0.0182, 0.0006], ["Ga", 0.16, 0.3216, 0.0013], ["Ga", 0.3329, 0.6692, 0.0002], ["Ga", 0.3331, 0.1608, 0.9989], ["Ga", 0.5058, 0.5026, 0.0039], ["Ga", 0.6675, 0.8341, 0.0011], ["Ga", 0.5036, 0.9984, 0.001], ["Ga", 0.6707, 0.3343, 0.9987], ["Ga", 0.8264, 0.6608, 0.9975], ["Ga", 0.84, 0.1722, 0.9965], ["N", 0.1662, 0.6678, 0.0134], ["N", 0.337, 0.9985, 0.0133], ["N", 0.1761, 0.1667, 0.0159], ["N", 0.3314, 0.4957, 0.0111], ["N", 0.5003, 0.8324, 0.0147], ["N", 0.501, 0.3317, 0.0115], ["N", 0.6673, 0.6686, 0.0145], ["N", 0.8357, 0.0055, 0.0121], ["N", 0.6711, 0.1676, 0.0124], ["N", 0.8304, 0.4997, 0.0143], ["N", 0.9953, 0.8367, 0.0104], ["N", 0.9999, 0.3389, 0.0129], ["Ga", 0.1661, 0.6667, 0.0537], ["Ga", 0.3337, 0.9995, 0.0537], ["Ga", 0.168, 0.1661, 0.0552], ["Ga", 0.3322, 0.4996, 0.0538], ["Ga", 0.5, 0.8335, 0.0544], ["Ga", 0.5002, 0.3317, 0.0536], ["Ga", 0.6683, 0.6677, 0.0546], ["Ga", 0.834, 0.0017, 0.0535], ["Ga", 0.6681, 0.1671, 0.0532], ["Ga", 0.8329, 0.4999, 0.0539], ["Ga", 0.9988, 0.8333, 0.0526], ["Ga", 0.9986, 0.334, 0.0535], ["N", 0.0, 0.5, 0.0672], ["N", 0.1667, 0.8333, 0.0672], ["N", 0.0, 0.0, 0.0672], ["N", 0.1667, 0.3333, 0.0672], ["N", 0.3333, 0.6667, 0.0672], ["N", 0.3333, 0.1667, 0.0672], ["N", 0.5, 0.5, 0.0672], ["N", 0.6667, 0.8333, 0.0672], ["N", 0.5, 0.0, 0.0672], ["N", 0.6667, 0.3333, 0.0672], ["N", 0.8333, 0.6667, 0.0672], ["N", 0.8333, 0.1667, 0.0672], ["Ga", 0.0, 0.5, 0.1079], ["Ga", 0.1667, 0.8333, 0.1079], ["Ga", 0.0, 0.0, 0.1079], ["Ga", 0.1667, 0.3333, 0.1079], ["Ga", 0.3333, 0.6667, 0.1079], ["Ga", 0.3333, 0.1667, 0.1079], ["Ga", 0.5, 0.5, 0.1079], ["Ga", 0.6667, 0.8333, 0.1079], ["Ga", 0.5, 0.0, 0.1079], ["Ga", 0.6667, 0.3333, 0.1079], ["Ga", 0.8333, 0.6667, 0.1079], ["Ga", 0.8333, 0.1667, 0.1079], ["N", 0.1667, 0.6667, 0.1212], ["N", 0.3333, 1.0, 0.1212], ["N", 0.1667, 0.1667, 0.1212], ["N", 0.3333, 0.5, 0.1212], ["N", 0.5, 0.8333, 0.1212], ["N", 0.5, 0.3333, 0.1212], ["N", 0.6667, 0.6667, 0.1212], ["N", 0.8333, 1.0, 0.1212], ["N", 0.6667, 0.1667, 0.1212], ["N", 0.8333, 0.5, 0.1212], ["N", 0.0, 0.8333, 0.1212], ["N", 1.0, 0.3333, 0.1212], ["Ga", 0.1667, 0.6667, 0.1619], ["Ga", 0.3333, 1.0, 0.1619], ["Ga", 0.1667, 0.1667, 0.1619], ["Ga", 0.3333, 0.5, 0.1619], ["Ga", 0.5, 0.8333, 0.1619], ["Ga", 0.5, 0.3333, 0.1619], ["Ga", 0.6667, 0.6667, 0.1619], ["Ga", 0.8333, 1.0, 0.1619], ["Ga", 0.6667, 0.1667, 0.1619], ["Ga", 0.8333, 0.5, 0.1619], ["Ga", 0.0, 0.8333, 0.1619], ["Ga", 1.0, 0.3333, 0.1619], ["N", 0.0, 0.5, 0.1751], ["N", 0.1667, 0.8333, 0.1751], ["N", 0.0, 0.0, 0.1751], ["N", 0.1667, 0.3333, 0.1751], ["N", 0.3333, 0.6667, 0.1751], ["N", 0.3333, 0.1667, 0.1751], ["N", 0.5, 0.5, 0.1751], ["N", 0.6667, 0.8333, 0.1751], ["N", 0.5, 0.0, 0.1751], ["N", 0.6667, 0.3333, 0.1751], ["N", 0.8333, 0.6667, 0.1751], ["N", 0.8333, 0.1667, 0.1751], ["Ga", 0.0, 0.5, 0.2158], ["Ga", 0.1667, 0.8333, 0.2158], ["Ga", 0.0, 0.0, 0.2158], ["Ga", 0.1667, 0.3333, 0.2158], ["Ga", 0.3333, 0.6667, 0.2158], ["Ga", 0.3333, 0.1667, 0.2158], ["Ga", 0.5, 0.5, 0.2158], ["Ga", 0.6667, 0.8333, 0.2158], ["Ga", 0.5, 0.0, 0.2158], ["Ga", 0.6667, 0.3333, 0.2158], ["Ga", 0.8333, 0.6667, 0.2158], ["Ga", 0.8333, 0.1667, 0.2158], ["N", 0.1667, 0.6667, 0.2291], ["N", 0.3333, 1.0, 0.2291], ["N", 0.1667, 0.1667, 0.2291], ["N", 0.3333, 0.5, 0.2291], ["N", 0.5, 0.8333, 0.2291], ["N", 0.5, 0.3333, 0.2291], ["N", 0.6667, 0.6667, 0.2291], ["N", 0.8333, 1.0, 0.2291], ["N", 0.6667, 0.1667, 0.2291], ["N", 0.8333, 0.5, 0.2291], ["N", 0.0, 0.8333, 0.2291], ["N", 1.0, 0.3333, 0.2291], ["H", 0.3333, 1.0, 0.2503], ["H", 0.1667, 0.1667, 0.2503], ["H", 0.3333, 0.5, 0.2503], ["H", 0.5, 0.8333, 0.2503], ["H", 0.6667, 0.6667, 0.2503], ["H", 0.6667, 0.1667, 0.2503], ["H", 0.8333, 0.5, 0.2503], ["H", 0.0, 0.8333, 0.2503], ["H", 1.0, 0.3333, 0.2503], ["Ge", 0.107, 0.4385, 0.6389], ["Ge", 0.3913, 0.4551, 0.7455], ["Al", 0.5973, 0.0597, 0.833], ["O", 0.3052, 0.5943, 0.8867], ["O", 0.1634, 0.4338, 0.6747], ["O", 0.5936, 0.1469, 0.761], ["O", 0.6368, 0.3508, 0.6222], ["O", 0.5524, 0.7449, 0.7084], ["O", 0.0799, 0.301, 0.7173], ["O", 0.3315, 0.2109, 0.8344], ["O", 0.1102, 0.4316, 0.9304], ["O", 0.1346, 0.5676, 0.6153], ["O", 0.6318, 0.5991, 0.8153], ["Al", 0.1756, 0.4018, 0.8965], ["Al", 0.7457, 0.8687, 0.7048], ["Al", 0.7376, 0.8977, 0.8662], ["Ge", 0.6843, 0.2838, 0.7843], ["O", 0.745, 0.5836, 0.9646], ["O", 0.2907, 0.9934, 0.6635], ["O", 0.8294, 0.1849, 0.9556], ["Ge", 0.9149, 0.2253, 0.803], ["O", 0.6025, 0.7164, 0.8696], ["Ge", 0.4365, 0.99, 0.774], ["O", 0.6882, 0.0051, 0.8519], ["Ge", 0.4639, 0.0638, 0.8896], ["O", 0.0629, 0.9601, 0.9293], ["O", 0.5698, 0.4397, 0.86], ["O", 0.4869, 0.0496, 0.6209], ["Ge", 0.3401, 0.1483, 0.686], ["O", 0.8353, 0.9474, 0.8966], ["O", 0.1673, 0.7098, 0.9112], ["O", 0.5171, 0.8138, 0.9144], ["O", 0.6527, 0.8211, 0.9639], ["O", 0.9375, 0.088, 0.8125], ["Al", 0.3041, 0.6666, 0.7723], ["Ge", 0.0967, 0.2474, 0.6831], ["Ge", 0.2507, 0.7232, 0.8802], ["O", 0.9275, 0.3758, 0.6455], ["O", 0.396, 0.8326, 0.7573], ["O", 0.146, 0.3224, 0.6225], ["O", 0.5399, 0.1555, 0.8549], ["Ge", 0.1405, 0.9669, 0.6396], ["O", 0.3824, 0.8943, 0.8709], ["O", 0.0604, 0.1997, 0.9722], ["O", 0.197, 0.1733, 0.6763], ["O", 0.7838, 0.1136, 0.6177], ["Ge", 0.9579, 0.8523, 0.7487], ["O", 0.3417, 0.987, 0.9175], ["O", 0.6806, 0.8459, 0.7884], ["O", 0.7286, 0.8382, 0.6684], ["O", 0.8158, 0.8035, 0.7274], ["Al", 0.6908, 0.6458, 0.8491], ["Ge", 0.5634, 0.6616, 0.7911], ["O", 0.5534, 0.5733, 0.7592], ["O", 0.0277, 0.4855, 0.7312], ["O", 0.6506, 0.5506, 0.6722], ["O", 0.9975, 0.9742, 0.6185], ["O", 0.9355, 0.8506, 0.7853], ["O", 0.4726, 0.8716, 0.665], ["O", 0.5026, 0.4974, 0.6193], ["O", 0.9011, 0.5121, 0.9153], ["O", 0.4834, 0.524, 0.9148], ["Ge", 0.8415, 0.9055, 0.8055], ["O", 0.5898, 0.3291, 0.805], ["O", 0.4028, 0.7718, 0.62], ["O", 0.8376, 0.4241, 0.7703], ["O", 0.9987, 0.8722, 0.6618], ["O", 0.299, 0.2908, 0.7584], ["O", 0.0882, 0.0156, 0.7392], ["Ge", 0.2246, 0.9837, 0.9414], ["Ge", 0.6766, 0.1057, 0.7048], ["Ge", 0.521, 0.5853, 0.6861], ["O", 0.0204, 0.3896, 0.817], ["O", 0.5031, 0.9879, 0.7135], ["Ge", 0.807, 0.5048, 0.8846], ["O", 0.1693, 0.8346, 0.9619], ["Ge", 0.9943, 0.577, 0.7601], ["O", 0.1299, 0.6406, 0.8525], ["O", 0.3058, 0.1369, 0.9618], ["O", 0.6603, 0.4242, 0.9095], ["O", 0.0426, 0.3623, 0.8735], ["Al", 0.3619, 0.8921, 0.6389], ["O", 0.2879, 0.5411, 0.7441], ["O", 0.1339, 0.6237, 0.7812], ["O", 0.7837, 0.2736, 0.7185], ["O", 0.193, 0.854, 0.621], ["O", 0.3955, 0.629, 0.7967], ["O", 0.9369, 0.2267, 0.7667], ["O", 0.778, 0.0336, 0.7146], ["Al", 0.5132, 0.2877, 0.8372], ["O", 0.6721, 0.3054, 0.9599], ["O", 0.8229, 0.6551, 0.8716], ["Al", 0.186, 0.5159, 0.7128], ["Ge", 0.2608, 0.1936, 0.8663], ["O", 0.4081, 0.449, 0.7081], ["Al", 0.2619, 0.12, 0.7496], ["Al", 0.7767, 0.475, 0.9437], ["O", 0.2645, 0.6896, 0.7016], ["Ge", 0.5097, 0.8237, 0.9495], ["O", 0.6197, 0.1335, 0.9087], ["Al", 0.6596, 0.153, 0.9435], ["Al", 0.4831, 0.6626, 0.8968], ["O", 0.7429, 0.197, 0.8094], ["Ge", 0.009, 0.0307, 0.9029], ["O", 0.687, 0.8243, 0.6197], ["Al", 0.8471, 0.8436, 0.6416], ["O", 0.0625, 0.2044, 0.9132], ["O", 0.3008, 0.1415, 0.6205], ["O", 0.2942, 0.3532, 0.881], ["O", 0.8393, 0.4206, 0.857], ["O", 0.3491, 0.6941, 0.9627], ["Ge", 0.0133, 0.4586, 0.8497], ["O", 0.3659, 0.1438, 0.72], ["O", 0.9669, 0.5223, 0.9631], ["Ge", 0.8282, 0.1942, 0.6492], ["O", 0.4429, 0.6193, 0.6592], ["O", 0.9857, 0.709, 0.7437], ["O", 0.1039, 0.0457, 0.8723], ["Ge", 0.4972, 0.4016, 0.8947], ["Al", 0.546, 0.7836, 0.6434], ["Ge", 0.932, 0.2965, 0.7355], ["O", 0.4848, 0.2621, 0.667], ["O", 0.3996, 0.2092, 0.8913], ["O", 0.4734, 0.9726, 0.8082], ["Al", 0.4749, 0.1937, 0.6344], ["O", 0.3056, 0.0304, 0.773], ["O", 0.6803, 0.145, 0.6692], ["Ge", 0.4363, 0.8168, 0.7008], ["O", 0.9391, 0.1449, 0.6668], ["O", 0.8148, 0.8404, 0.8395], ["Ge", 0.6466, 0.513, 0.6364], ["Al", 0.0055, 0.2539, 0.9428], ["O", 0.8055, 0.6621, 0.6235], ["O", 0.5372, 0.9952, 0.962], ["Al", 0.0681, 0.5689, 0.9322]]}, "structure_after_r2scan": {"lattice_angstrom": [[9.567, 5.524, 0.0], [-9.567, 5.524, 0.0], [0.0, 0.0, 48.139]], "sites_fractional": [["Ga", 0.013, 0.5083, 0.5836], ["Ga", 0.168, 0.835, 0.5817], ["Ga", 0.9981, 0.0005, 0.5815], ["Ga", 0.1642, 0.3346, 0.5844], ["Ga", 0.3365, 0.6776, 0.5847], ["Ga", 0.3241, 0.1629, 0.5824], ["Ga", 0.4972, 0.5007, 0.5815], ["Ga", 0.668, 0.8356, 0.5825], ["Ga", 0.501, 0.0059, 0.5831], ["Ga", 0.6646, 0.3367, 0.5826], ["Ga", 0.8301, 0.6679, 0.5836], ["Ga", 0.8307, 0.1654, 0.582], ["N", 0.1722, 0.6736, 0.5684], ["N", 0.3327, 0.0017, 0.5686], ["N", 0.1633, 0.1695, 0.5694], ["N", 0.3303, 0.5051, 0.571], ["N", 0.5055, 0.8421, 0.5692], ["N", 0.4952, 0.3306, 0.5693], ["N", 0.6663, 0.6667, 0.5687], ["N", 0.8337, 0.0008, 0.5686], ["N", 0.6659, 0.1723, 0.5696], ["N", 0.8376, 0.5027, 0.572], ["N", 0.9982, 0.8306, 0.5696], ["N", 0.9977, 0.3348, 0.5701], ["Ga", 0.1682, 0.6679, 0.5286], ["Ga", 0.3337, 0.0002, 0.5287], ["Ga", 0.1664, 0.1676, 0.5289], ["Ga", 0.3324, 0.5012, 0.5298], ["Ga", 0.5008, 0.8346, 0.5292], ["Ga", 0.499, 0.3325, 0.5289], ["Ga", 0.6669, 0.6671, 0.5287], ["Ga", 0.833, 0.9996, 0.5286], ["Ga", 0.666, 0.167, 0.529], ["Ga", 0.8345, 0.5007, 0.5297], ["Ga", 0.9997, 0.8324, 0.5289], ["Ga", 0.9998, 0.3334, 0.5294], ["N", 0.0, 0.5, 0.5156], ["N", 0.1667, 0.8333, 0.5156], ["N", 0.0, 0.0, 0.5156], ["N", 0.1667, 0.3333, 0.5156], ["N", 0.3333, 0.6667, 0.5156], ["N", 0.3333, 0.1667, 0.5156], ["N", 0.5, 0.5, 0.5156], ["N", 0.6667, 0.8333, 0.5156], ["N", 0.5, 0.0, 0.5156], ["N", 0.6667, 0.3333, 0.5156], ["N", 0.8333, 0.6667, 0.5156], ["N", 0.8333, 0.1667, 0.5156], ["Ga", 0.0, 0.5, 0.4749], ["Ga", 0.1667, 0.8333, 0.4749], ["Ga", 0.0, 0.0, 0.4749], ["Ga", 0.1667, 0.3333, 0.4749], ["Ga", 0.3333, 0.6667, 0.4749], ["Ga", 0.3333, 0.1667, 0.4749], ["Ga", 0.5, 0.5, 0.4749], ["Ga", 0.6667, 0.8333, 0.4749], ["Ga", 0.5, 0.0, 0.4749], ["Ga", 0.6667, 0.3333, 0.4749], ["Ga", 0.8333, 0.6667, 0.4749], ["Ga", 0.8333, 0.1667, 0.4749], ["N", 0.1667, 0.6667, 0.4616], ["N", 0.3333, 1.0, 0.4616], ["N", 0.1667, 0.1667, 0.4616], ["N", 0.3333, 0.5, 0.4616], ["N", 0.5, 0.8333, 0.4616], ["N", 0.5, 0.3333, 0.4616], ["N", 0.6667, 0.6667, 0.4616], ["N", 0.8333, 1.0, 0.4616], ["N", 0.6667, 0.1667, 0.4616], ["N", 0.8333, 0.5, 0.4616], ["N", 0.0, 0.8333, 0.4616], ["N", 1.0, 0.3333, 0.4616], ["Ga", 0.1667, 0.6667, 0.421], ["Ga", 0.3333, 1.0, 0.421], ["Ga", 0.1667, 0.1667, 0.421], ["Ga", 0.3333, 0.5, 0.421], ["Ga", 0.5, 0.8333, 0.421], ["Ga", 0.5, 0.3333, 0.421], ["Ga", 0.6667, 0.6667, 0.421], ["Ga", 0.8333, 1.0, 0.421], ["Ga", 0.6667, 0.1667, 0.421], ["Ga", 0.8333, 0.5, 0.421], ["Ga", 0.0, 0.8333, 0.421], ["Ga", 1.0, 0.3333, 0.421], ["N", 0.0, 0.5, 0.4077], ["N", 0.1667, 0.8333, 0.4077], ["N", 0.0, 0.0, 0.4077], ["N", 0.1667, 0.3333, 0.4077], ["N", 0.3333, 0.6667, 0.4077], ["N", 0.3333, 0.1667, 0.4077], ["N", 0.5, 0.5, 0.4077], ["N", 0.6667, 0.8333, 0.4077], ["N", 0.5, 0.0, 0.4077], ["N", 0.6667, 0.3333, 0.4077], ["N", 0.8333, 0.6667, 0.4077], ["N", 0.8333, 0.1667, 0.4077], ["Ga", 0.0, 0.5, 0.367], ["Ga", 0.1667, 0.8333, 0.367], ["Ga", 0.0, 0.0, 0.367], ["Ga", 0.1667, 0.3333, 0.367], ["Ga", 0.3333, 0.6667, 0.367], ["Ga", 0.3333, 0.1667, 0.367], ["Ga", 0.5, 0.5, 0.367], ["Ga", 0.6667, 0.8333, 0.367], ["Ga", 0.5, 0.0, 0.367], ["Ga", 0.6667, 0.3333, 0.367], ["Ga", 0.8333, 0.6667, 0.367], ["Ga", 0.8333, 0.1667, 0.367], ["N", 0.1667, 0.6667, 0.3537], ["N", 0.3333, 1.0, 0.3537], ["N", 0.1667, 0.1667, 0.3537], ["N", 0.3333, 0.5, 0.3537], ["N", 0.5, 0.8333, 0.3537], ["N", 0.5, 0.3333, 0.3537], ["N", 0.6667, 0.6667, 0.3537], ["N", 0.8333, 1.0, 0.3537], ["N", 0.6667, 0.1667, 0.3537], ["N", 0.8333, 0.5, 0.3537], ["N", 0.0, 0.8333, 0.3537], ["N", 1.0, 0.3333, 0.3537], ["H", 0.3333, 1.0, 0.3326], ["H", 0.1667, 0.1667, 0.3326], ["H", 0.3333, 0.5, 0.3326], ["H", 0.5, 0.8333, 0.3326], ["H", 0.6667, 0.6667, 0.3326], ["H", 0.6667, 0.1667, 0.3326], ["H", 0.8333, 0.5, 0.3326], ["H", 0.0, 0.8333, 0.3326], ["H", 1.0, 0.3333, 0.3326], ["Ga", 0.9971, 0.5026, 0.0002], ["Ga", 0.1662, 0.8314, 0.0001], ["Ga", 0.0079, 0.0174, 0.9998], ["Ga", 0.1589, 0.3169, 0.0014], ["Ga", 0.332, 0.6659, 0.0004], ["Ga", 0.3328, 0.158, 0.9989], ["Ga", 0.5046, 0.5001, 0.0038], ["Ga", 0.6677, 0.8321, 0.0013], ["Ga", 0.5012, 0.9944, 0.0012], ["Ga", 0.67, 0.3314, 0.9991], ["Ga", 0.8264, 0.6584, 0.9973], ["Ga", 0.8364, 0.1678, 0.9974], ["N", 0.1656, 0.6647, 0.0138], ["N", 0.3367, 0.9966, 0.0138], ["N", 0.1768, 0.1639, 0.0161], ["N", 0.33, 0.4923, 0.0114], ["N", 0.4996, 0.8295, 0.0148], ["N", 0.5007, 0.3298, 0.0116], ["N", 0.6671, 0.6661, 0.0143], ["N", 0.8353, 0.0031, 0.0126], ["N", 0.6689, 0.1642, 0.0127], ["N", 0.8305, 0.4973, 0.0143], ["N", 0.9949, 0.8355, 0.0103], ["N", 0.9991, 0.3348, 0.0128], ["Ga", 0.1661, 0.6664, 0.0539], ["Ga", 0.3338, 0.9996, 0.0539], ["Ga", 0.168, 0.1657, 0.0552], ["Ga", 0.332, 0.4991, 0.0537], ["Ga", 0.4999, 0.8333, 0.0545], ["Ga", 0.5, 0.3313, 0.0535], ["Ga", 0.6683, 0.6676, 0.0545], ["Ga", 0.834, 0.0013, 0.0535], ["Ga", 0.6676, 0.1665, 0.0534], ["Ga", 0.8329, 0.4998, 0.0539], ["Ga", 0.9985, 0.8335, 0.0524], ["Ga", 0.9987, 0.3337, 0.0534], ["N", 0.0, 0.5, 0.0672], ["N", 0.1667, 0.8333, 0.0672], ["N", 0.0, 0.0, 0.0672], ["N", 0.1667, 0.3333, 0.0672], ["N", 0.3333, 0.6667, 0.0672], ["N", 0.3333, 0.1667, 0.0672], ["N", 0.5, 0.5, 0.0672], ["N", 0.6667, 0.8333, 0.0672], ["N", 0.5, 0.0, 0.0672], ["N", 0.6667, 0.3333, 0.0672], ["N", 0.8333, 0.6667, 0.0672], ["N", 0.8333, 0.1667, 0.0672], ["Ga", 0.0, 0.5, 0.1079], ["Ga", 0.1667, 0.8333, 0.1079], ["Ga", 0.0, 0.0, 0.1079], ["Ga", 0.1667, 0.3333, 0.1079], ["Ga", 0.3333, 0.6667, 0.1079], ["Ga", 0.3333, 0.1667, 0.1079], ["Ga", 0.5, 0.5, 0.1079], ["Ga", 0.6667, 0.8333, 0.1079], ["Ga", 0.5, 0.0, 0.1079], ["Ga", 0.6667, 0.3333, 0.1079], ["Ga", 0.8333, 0.6667, 0.1079], ["Ga", 0.8333, 0.1667, 0.1079], ["N", 0.1667, 0.6667, 0.1212], ["N", 0.3333, 1.0, 0.1212], ["N", 0.1667, 0.1667, 0.1212], ["N", 0.3333, 0.5, 0.1212], ["N", 0.5, 0.8333, 0.1212], ["N", 0.5, 0.3333, 0.1212], ["N", 0.6667, 0.6667, 0.1212], ["N", 0.8333, 1.0, 0.1212], ["N", 0.6667, 0.1667, 0.1212], ["N", 0.8333, 0.5, 0.1212], ["N", 0.0, 0.8333, 0.1212], ["N", 1.0, 0.3333, 0.1212], ["Ga", 0.1667, 0.6667, 0.1619], ["Ga", 0.3333, 1.0, 0.1619], ["Ga", 0.1667, 0.1667, 0.1619], ["Ga", 0.3333, 0.5, 0.1619], ["Ga", 0.5, 0.8333, 0.1619], ["Ga", 0.5, 0.3333, 0.1619], ["Ga", 0.6667, 0.6667, 0.1619], ["Ga", 0.8333, 1.0, 0.1619], ["Ga", 0.6667, 0.1667, 0.1619], ["Ga", 0.8333, 0.5, 0.1619], ["Ga", 0.0, 0.8333, 0.1619], ["Ga", 1.0, 0.3333, 0.1619], ["N", 0.0, 0.5, 0.1751], ["N", 0.1667, 0.8333, 0.1751], ["N", 0.0, 0.0, 0.1751], ["N", 0.1667, 0.3333, 0.1751], ["N", 0.3333, 0.6667, 0.1751], ["N", 0.3333, 0.1667, 0.1751], ["N", 0.5, 0.5, 0.1751], ["N", 0.6667, 0.8333, 0.1751], ["N", 0.5, 0.0, 0.1751], ["N", 0.6667, 0.3333, 0.1751], ["N", 0.8333, 0.6667, 0.1751], ["N", 0.8333, 0.1667, 0.1751], ["Ga", 0.0, 0.5, 0.2158], ["Ga", 0.1667, 0.8333, 0.2158], ["Ga", 0.0, 0.0, 0.2158], ["Ga", 0.1667, 0.3333, 0.2158], ["Ga", 0.3333, 0.6667, 0.2158], ["Ga", 0.3333, 0.1667, 0.2158], ["Ga", 0.5, 0.5, 0.2158], ["Ga", 0.6667, 0.8333, 0.2158], ["Ga", 0.5, 0.0, 0.2158], ["Ga", 0.6667, 0.3333, 0.2158], ["Ga", 0.8333, 0.6667, 0.2158], ["Ga", 0.8333, 0.1667, 0.2158], ["N", 0.1667, 0.6667, 0.2291], ["N", 0.3333, 1.0, 0.2291], ["N", 0.1667, 0.1667, 0.2291], ["N", 0.3333, 0.5, 0.2291], ["N", 0.5, 0.8333, 0.2291], ["N", 0.5, 0.3333, 0.2291], ["N", 0.6667, 0.6667, 0.2291], ["N", 0.8333, 1.0, 0.2291], ["N", 0.6667, 0.1667, 0.2291], ["N", 0.8333, 0.5, 0.2291], ["N", 0.0, 0.8333, 0.2291], ["N", 1.0, 0.3333, 0.2291], ["H", 0.3333, 1.0, 0.2503], ["H", 0.1667, 0.1667, 0.2503], ["H", 0.3333, 0.5, 0.2503], ["H", 0.5, 0.8333, 0.2503], ["H", 0.6667, 0.6667, 0.2503], ["H", 0.6667, 0.1667, 0.2503], ["H", 0.8333, 0.5, 0.2503], ["H", 0.0, 0.8333, 0.2503], ["H", 1.0, 0.3333, 0.2503], ["Ge", 0.0924, 0.4252, 0.6401], ["Ge", 0.3789, 0.4304, 0.7464], ["Al", 0.5905, 0.0358, 0.8346], ["O", 0.3012, 0.5737, 0.8881], ["O", 0.1534, 0.4145, 0.6754], ["O", 0.5821, 0.1196, 0.7625], ["O", 0.6297, 0.3409, 0.6225], ["O", 0.5415, 0.7219, 0.7087], ["O", 0.0691, 0.2779, 0.7177], ["O", 0.3258, 0.1901, 0.8364], ["O", 0.1074, 0.4121, 0.9315], ["O", 0.113, 0.5559, 0.6176], ["O", 0.6186, 0.573, 0.8168], ["Al", 0.1714, 0.382, 0.8976], ["Al", 0.7357, 0.8436, 0.7054], ["Al", 0.7317, 0.874, 0.8675], ["Ge", 0.6745, 0.256, 0.7857], ["O", 0.7487, 0.5791, 0.9643], ["O", 0.2794, 0.9743, 0.6639], ["O", 0.8264, 0.1747, 0.9566], ["Ge", 0.9077, 0.2003, 0.8042], ["O", 0.5971, 0.6928, 0.8712], ["Ge", 0.4249, 0.9643, 0.776], ["O", 0.6819, 0.9811, 0.8533], ["Ge", 0.4594, 0.0436, 0.8904], ["O", 0.0593, 0.9459, 0.9322], ["O", 0.5655, 0.4193, 0.8614], ["O", 0.4803, 0.0365, 0.6214], ["Ge", 0.3313, 0.1273, 0.6869], ["O", 0.8295, 0.9188, 0.8979], ["O", 0.1634, 0.6902, 0.9117], ["O", 0.514, 0.7982, 0.9147], ["O", 0.6554, 0.8218, 0.964], ["O", 0.9292, 0.0616, 0.813], ["Al", 0.2916, 0.6404, 0.7738], ["Ge", 0.0884, 0.2283, 0.6833], ["Ge", 0.2478, 0.7032, 0.881], ["O", 0.9146, 0.3572, 0.6489], ["O", 0.3846, 0.8073, 0.7594], ["O", 0.1361, 0.3157, 0.6223], ["O", 0.535, 0.1346, 0.8563], ["Ge", 0.1317, 0.9529, 0.6403], ["O", 0.3798, 0.8738, 0.8717], ["O", 0.0584, 0.1858, 0.9728], ["O", 0.1904, 0.1555, 0.6764], ["O", 0.7792, 0.1085, 0.6176], ["Ge", 0.9445, 0.8239, 0.7495], ["O", 0.3302, 0.965, 0.9169], ["O", 0.6681, 0.8203, 0.7899], ["O", 0.7179, 0.8176, 0.6689], ["O", 0.8036, 0.7758, 0.7278], ["Al", 0.6832, 0.6219, 0.8502], ["Ge", 0.5506, 0.6359, 0.7925], ["O", 0.5401, 0.5477, 0.7605], ["O", 0.0158, 0.4604, 0.7323], ["O", 0.6375, 0.5299, 0.6725], ["O", 0.9919, 0.9636, 0.6189], ["O", 0.9197, 0.8201, 0.786], ["O", 0.4567, 0.8486, 0.6655], ["O", 0.4992, 0.4913, 0.6191], ["O", 0.8986, 0.4907, 0.9154], ["O", 0.4782, 0.504, 0.9164], ["Ge", 0.8302, 0.8792, 0.8065], ["O", 0.5837, 0.3051, 0.8066], ["O", 0.393, 0.7563, 0.6199], ["O", 0.8261, 0.3975, 0.7715], ["O", 0.9888, 0.8567, 0.6621], ["O", 0.2882, 0.2647, 0.7585], ["O", 0.0756, 0.9872, 0.7402], ["Ge", 0.2263, 0.9744, 0.9423], ["Ge", 0.6672, 0.08, 0.706], ["Ge", 0.5071, 0.5632, 0.6866], ["O", 0.0165, 0.3638, 0.8183], ["O", 0.4935, 0.963, 0.7147], ["Ge", 0.8038, 0.484, 0.8848], ["O", 0.1788, 0.829, 0.9631], ["Ge", 0.9816, 0.5502, 0.7613], ["O", 0.1273, 0.6186, 0.8532], ["O", 0.3122, 0.1318, 0.9615], ["O", 0.6595, 0.4098, 0.9105], ["O", 0.0369, 0.3418, 0.8751], ["Al", 0.353, 0.8773, 0.6391], ["O", 0.2751, 0.5153, 0.7454], ["O", 0.1212, 0.5976, 0.7824], ["O", 0.7724, 0.2471, 0.7198], ["O", 0.1861, 0.8441, 0.6208], ["O", 0.3828, 0.6033, 0.7982], ["O", 0.9285, 0.2033, 0.7678], ["O", 0.7701, 0.0089, 0.7152], ["Al", 0.5072, 0.2665, 0.8386], ["O", 0.673, 0.2989, 0.9606], ["O", 0.8195, 0.6337, 0.8717], ["Al", 0.1746, 0.4926, 0.714], ["Ge", 0.2566, 0.173, 0.8685], ["O", 0.3955, 0.4276, 0.7088], ["Al", 0.2494, 0.0927, 0.7505], ["Al", 0.7801, 0.4677, 0.9442], ["O", 0.2536, 0.6662, 0.7031], ["Ge", 0.5087, 0.8169, 0.9496], ["O", 0.6141, 0.1168, 0.9098], ["Al", 0.6578, 0.1454, 0.9443], ["Al", 0.4786, 0.6429, 0.8984], ["O", 0.7358, 0.1715, 0.8107], ["Ge", 0.0029, 0.008, 0.9046], ["O", 0.6788, 0.8167, 0.6202], ["Al", 0.8384, 0.8318, 0.6421], ["O", 0.0523, 0.1817, 0.9139], ["O", 0.2989, 0.134, 0.6209], ["O", 0.2882, 0.3321, 0.8827], ["O", 0.8353, 0.3985, 0.8575], ["O", 0.3508, 0.6835, 0.963], ["Ge", 0.0098, 0.4367, 0.8506], ["O", 0.3526, 0.1161, 0.7208], ["O", 0.9665, 0.5134, 0.9632], ["Ge", 0.8194, 0.1749, 0.6504], ["O", 0.4313, 0.5996, 0.6595], ["O", 0.9716, 0.6803, 0.7444], ["O", 0.1013, 0.0228, 0.8746], ["Ge", 0.495, 0.3834, 0.8963], ["Al", 0.5337, 0.7647, 0.6437], ["Ge", 0.9222, 0.2719, 0.7365], ["O", 0.4783, 0.2403, 0.6684], ["O", 0.3977, 0.192, 0.8931], ["O", 0.4644, 0.9512, 0.8101], ["Al", 0.4702, 0.1817, 0.635], ["O", 0.2945, 0.0052, 0.7741], ["O", 0.6698, 0.1165, 0.6702], ["Ge", 0.4244, 0.7935, 0.7013], ["O", 0.9327, 0.1238, 0.6663], ["O", 0.8064, 0.8158, 0.8405], ["Ge", 0.6406, 0.5029, 0.6365], ["Al", 0.9996, 0.2348, 0.9433], ["O", 0.7981, 0.6534, 0.6237], ["O", 0.5328, 0.9875, 0.9623], ["Al", 0.0648, 0.5487, 0.9323]]}, "definitions": "The barrier for holes is the channel's valence edge less the insulator's, and that for electrons is the insulator's conduction edge less the channel's. By our own rule, the glass's valence edge passes over one filled level for every 20 anions, which in oxides usually puts it 0.2 to 0.7 eV under the highest, and with nitrogen can put it further. Its conduction edge passes over up to as many empty levels that are spread over fewer than ten atoms.", "run_times": ["r²SCAN and HSE06 on the channel's crystal (4 atoms): 11 s on 16 vCPUs (Intel Xeon).", "melt, quench and vibrations of the glass with PET-MAD, 6 runs (112 atoms): 2,410 to 2,509 s each on 4 vCPUs (AMD EPYC).", "r²SCAN relaxation of the glass in the DFT code, 6 runs (112 atoms): 117 to 485 s each on 16 vCPUs (AMD EPYC, Intel Xeon).", "levels of the glass in the DFT code, once with HSE06 and twice with dielectric-dependent PBE0, 6 runs (112 atoms): 287 to 1,444 s each on 16 vCPUs (AMD EPYC, Intel Xeon).", "melt and quench of the insulator on the channel with PET-MAD, 10 runs (303 atoms): 729 to 2,668 s each on 16 vCPUs (AMD EPYC, Intel Xeon).", "r²SCAN relaxation of the stack in the DFT code, 10 runs (393 atoms): 358 to 1,176 s each on 16 vCPUs (AMD EPYC, Intel Xeon)."]}